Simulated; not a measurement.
{"material": "amorphous SiO₂/largely crystalline HfO₂ with an oxide layer of 75% Tl and 25% Sc", "family": "dipole layers between amorphous silica and largely crystalline hafnia", "design": {"dopant": "Sc", "codopant": "Tl", "share": 75}, "added_cations_1e14_per_cm2": {"Sc": 1.81, "Tl": 5.44}, "method": "Learned potentials made this structure. NEP89 quenched the two films, and PET-MAD relaxed them, and then, with every mass set to 25 u, melted the middle of the stack at 5000 K, held it at 3200 K for 4.5 ps, cooled it to 1400 K in 9 ps and then to 100 K, and relaxed it. r²SCAN at 500 eV (PAW, Γ point, dipole correction) then relaxed it for up to 12 steps, towards 0.12 eV/Å. Atoms tagged 0 stayed where the potentials put them, and those tagged 2 moved as one body. The undoped stacks' and crystalline oxides' values were calculated beforehand in the DFT code, with the same PAW files. A threshold shift is the vacuum step of a blank, which is the same stack with a layer of HfO₂, less this stack's.", "check_against_measurements": "This method missed its check: for six elements, differences between mean shifts were 0.32 V off, where 0.25 was allowed and predicting no change gives 0.44. That supports a large change's direction, and not its size. The other quantities are unchecked. Measured with Sc alone, in other stacks: −0.05 V for a whole film of its oxide, with fixed charge taken out (Adachi et al., ECS Transactions 11(4), 157, 2007). No measured shift was compared for Tl.", "limits": "There is no silicon channel, gate metal or fixed charge, and the layer was put at the interface by hand. The potentials have no explicit long-range electrostatics. PET-MAD's energies favour large dipoles more than r²SCAN's do, so it probably exaggerates differences between layers. The slab's free faces can set its gap. The melt's height is fixed by an assumed volume for each oxide, which the added thickness mostly repeats.", "note": "This is one small glass. Its step scatters from glass to glass by 0.6 to 1.2 V, depending on the layer, so only the mean of many is a prediction. A state's shares are as the DFT code divides it among the atoms, and another division would give other shares.", "zero_of_the_shifts": "The blank only adds HfO₂ to HfO₂, which should shift nothing, yet its vacuum step lies 0.26 ± 0.05 V from that of the stack with no layer, for an unknown cause. So the zero of these shifts is unsure by about that much, and those from the blank were mostly more negative than the measured ones.", "threshold_shift_of_all_cells_V": {"mean": -1.043, "standard_error": 0.072, "cells": 125, "mean_from_the_stack_with_no_layer": -0.776}, "r2SCAN": {"vacuum_step_hafnia_less_silica_eV": -0.835, "slab_gap_eV": 3.612, "highest_filled_state_shares": {"O": 0.8, "Si": 0.04, "Hf": 0.01, "Sc": 0.0, "Tl": 0.15}, "lowest_empty_state_shares": {"O": 0.43, "Si": 0.0, "Hf": 0.45, "Sc": 0.01, "Tl": 0.11}, "threshold_shift_V": -0.131, "largest_force_left_eV_per_angstrom": 0.089, "dopants": {"Sc": {"effective_coordination_number": 4.65, "oxygen_bond_angstrom": 2.051, "share_of_its_oxygens_on_Si": 0.4, "share_of_its_oxygens_on_Hf": 0.8}, "Tl": {"effective_coordination_number": 4.61, "oxygen_bond_angstrom": 2.734, "share_of_its_oxygens_on_Si": 0.5, "share_of_its_oxygens_on_Hf": 0.57}}, "Si_O_Si_bridges": 43, "oxygens_on_one_Si": 10, "O_O_bonds": 0}, "HSE06_on_that_structure": {"vacuum_step_hafnia_less_silica_eV": -0.901, "slab_gap_eV": 4.33}, "structure_from_the_learned_potentials": {"cell_angstrom": [10.5, 10.5, 29.0], "elements": "O Si Si Si O O O Si O O O O O O O Si O O Si Si O O Si O O Si O O Si O Si O Si O Si O O O Si O O O O O Si Si O O O Si O O O O Si O O Si O O O O O Si O Si O Si Si Si O O O O Hf O O O Hf Hf O Hf O Hf Hf O O Hf O O O O Hf O O O O Hf Hf O O O Hf O O Hf O O O O Hf O Hf Hf O O Hf Hf Hf O O O O O O O O O Hf O O Hf Hf Hf Hf O O O O Hf O O O O Sc O O Tl Tl Tl Tl O Tl O O Tl O Sc", "tags": "00010101100101010011101101110001011110000001000010010101011110101100010112121211111222221212111212222222112122211212121121221211112122121122211111111111111111", "positions_angstrom": [[7.743, 0.365, 5.77], [9.655, 6.299, 8.389], [7.18, 1.645, 6.645], [9.413, 7.3, 11.43], [1.966, 5.513, 5.972], [2.816, 3.506, 10.037], [10.245, 7.582, 7.604], [2.649, 9.688, 10.517], [3.114, 0.737, 10.645], [6.762, 8.245, 5.576], [7.498, 1.3, 8.223], [9.475, 2.92, 8.465], [8.402, 5.485, 7.738], [9.093, 8.849, 11.226], [0.429, 5.288, 8.31], [9.34, 2.403, 12.162], [3.124, 0.401, 6.996], [3.268, 7.054, 7.734], [0.918, 8.554, 13.037], [3.302, 2.317, 11.09], [8.303, 6.714, 12.453], [9.973, 4.476, 6.019], [6.854, 6.883, 13.163], [5.8, 7.282, 12.003], [5.882, 6.712, 7.563], [3.135, 5.512, 13.489], [10.209, 9.284, 13.799], [7.113, 10.218, 10.373], [1.796, 0.036, 7.866], [5.55, 1.588, 6.446], [4.544, 6.226, 8.321], [10.302, 2.531, 10.869], [3.195, 3.532, 8.413], [9.329, 6.582, 9.964], [1.448, 3.167, 13.522], [7.99, 3.268, 12.251], [1.67, 4.792, 13.451], [1.057, 1.199, 8.761], [6.973, 10.341, 8.772], [4.412, 6.795, 5.436], [4.245, 4.676, 7.939], [9.366, 8.758, 5.584], [4.045, 2.17, 8.522], [4.839, 2.467, 11.592], [7.913, 9.271, 6.165], [8.308, 4.665, 6.341], [7.144, 5.593, 5.537], [2.264, 9.379, 8.912], [2.324, 2.414, 12.406], [2.872, 6.86, 6.157], [5.365, 10.351, 8.414], [4.63, 6.36, 9.915], [7.734, 9.245, 7.813], [3.915, 8.715, 10.859], [6.051, 6.814, 5.951], [10.355, 2.787, 13.398], [7.751, 3.126, 6.315], [8.648, 10.34, 10.961], [9.448, 0.426, 9.712], [1.642, 9.418, 11.803], [3.473, 6.129, 14.989], [1.903, 3.441, 7.401], [0.337, 7.23, 12.208], [0.908, 4.65, 6.878], [3.295, 6.531, 12.238], [4.383, 7.224, 11.254], [0.64, 10.018, 6.895], [0.274, 8.526, 6.404], [4.538, 0.976, 7.564], [10.197, 1.854, 9.35], [1.712, 7.989, 5.766], [8.813, 0.829, 12.241], [6.703, 8.009, 14.315], [2.319, 5.705, 21.742], [0.164, 2.223, 19.084], [10.292, 2.21, 21.536], [8.875, 3.035, 19.309], [2.32, 9.206, 21.745], [7.101, 2.302, 19.284], [5.098, 4.688, 18.502], [6.484, 3.985, 17.067], [2.225, 5.648, 19.418], [1.888, 5.686, 17.361], [3.786, 9.204, 23.143], [6.45, 0.461, 22.041], [7.565, 2.212, 21.744], [5.038, 5.71, 21.559], [6.45, 7.459, 22.041], [1.902, 8.103, 14.295], [5.081, 0.458, 23.516], [6.41, 4.132, 19.906], [7.896, 3.961, 23.56], [0.41, 9.254, 19.164], [5.104, 2.277, 18.487], [1.014, 4.051, 19.886], [7.563, 9.211, 21.746], [4.039, 3.908, 16.687], [3.786, 2.204, 23.143], [9.042, 2.209, 23.124], [10.335, 7.46, 23.49], [7.894, 0.462, 23.558], [10.291, 5.709, 21.536], [3.784, 5.704, 23.141], [5.037, 9.21, 21.56], [1.422, 7.494, 19.873], [2.277, 7.505, 16.204], [2.638, 7.454, 23.559], [1.203, 0.541, 19.961], [2.638, 3.954, 23.559], [5.081, 7.456, 23.516], [1.206, 0.455, 22.024], [3.515, 4.048, 19.482], [5.314, 4.922, 15.418], [1.206, 3.954, 22.021], [3.715, 10.39, 19.283], [2.637, 0.454, 23.564], [5.688, 1.906, 16.537], [9.042, 5.708, 23.123], [1.96, 3.554, 16.794], [5.36, 0.034, 15.876], [10.336, 3.956, 23.492], [9.104, 8.47, 19.113], [10.333, 0.459, 23.491], [5.081, 3.958, 23.517], [4.096, 6.524, 19.058], [5.038, 2.211, 21.56], [6.967, 0.433, 19.93], [7.884, 9.16, 16.499], [4.309, 8.629, 18.938], [1.083, 8.62, 17.348], [2.32, 2.203, 21.745], [6.009, 8.545, 16.162], [1.205, 7.456, 22.021], [9.041, 9.209, 23.124], [7.944, 9.892, 18.39], [7.564, 5.71, 21.744], [0.065, 3.266, 17.292], [5.781, 6.495, 16.539], [7.896, 7.459, 23.558], [6.45, 3.96, 22.042], [10.291, 9.209, 21.536], [7.359, 1.351, 17.444], [6.134, 8.761, 18.337], [6.582, 5.415, 13.807], [3.446, 1.811, 19.628], [5.972, 2.838, 14.75], [2.167, 2.119, 18.107], [9.662, 0.629, 15.253], [8.762, 4.047, 15.849], [7.475, 3.709, 9.533], [4.343, 0.144, 13.444], [1.882, 2.703, 15.011], [9.009, 5.662, 19.255], [3.871, 8.417, 16.935], [4.295, 4.392, 13.501], [9.417, 7.58, 15.4], [9.752, 0.395, 18.404], [6.053, 3.459, 12.822]]}, "structure_after_r2SCAN": {"cell_angstrom": [10.5, 10.5, 29.0], "elements": "O Si Si Si O O O Si O O O O O O O Si O O Si Si O O Si O O Si O O Si O Si O Si O Si O O O Si O O O O O Si Si O O O Si O O O O Si O O Si O O O O O Si O Si O Si Si Si O O O O Hf O O O Hf Hf O Hf O Hf Hf O O Hf O O O O Hf O O O O Hf Hf O O O Hf O O Hf O O O O Hf O Hf Hf O O Hf Hf Hf O O O O O O O O O Hf O O Hf Hf Hf Hf O O O O Hf O O O O Sc O O Tl Tl Tl Tl O Tl O O Tl O Sc", "tags": "00010101100101010011101101110001011110000001000010010101011110101100010112121211111222221212111212222222112122211212121121221211112122121122211111111111111111", "positions_angstrom": [[7.743, 0.365, 5.77], [9.655, 6.299, 8.389], [7.18, 1.645, 6.645], [9.493, 7.31, 11.388], [1.966, 5.513, 5.972], [2.819, 3.512, 10.019], [10.245, 7.582, 7.604], [2.698, 9.683, 10.493], [3.177, 0.718, 10.58], [6.762, 8.245, 5.576], [7.498, 1.3, 8.223], [9.469, 2.941, 8.43], [8.402, 5.485, 7.738], [9.217, 8.859, 11.12], [0.429, 5.288, 8.31], [9.43, 2.387, 12.09], [3.124, 0.401, 6.996], [3.268, 7.054, 7.734], [1.014, 8.498, 12.968], [3.365, 2.292, 11.015], [8.387, 6.804, 12.446], [9.973, 4.476, 6.019], [6.901, 6.844, 13.066], [5.896, 7.292, 11.878], [5.882, 6.712, 7.563], [3.234, 5.484, 13.381], [10.286, 9.186, 13.735], [7.147, 10.194, 10.375], [1.796, 0.036, 7.866], [5.55, 1.588, 6.446], [4.544, 6.226, 8.321], [10.392, 2.507, 10.807], [3.195, 3.532, 8.413], [9.322, 6.558, 9.952], [1.55, 3.137, 13.432], [8.087, 3.253, 12.097], [1.767, 4.768, 13.38], [1.057, 1.199, 8.761], [6.973, 10.341, 8.772], [4.412, 6.795, 5.436], [4.245, 4.676, 7.939], [9.366, 8.758, 5.584], [4.045, 2.17, 8.522], [4.932, 2.432, 11.401], [7.913, 9.271, 6.165], [8.308, 4.665, 6.341], [7.144, 5.593, 5.537], [2.264, 9.379, 8.912], [2.409, 2.382, 12.324], [2.872, 6.86, 6.157], [5.365, 10.351, 8.414], [4.656, 6.329, 9.897], [7.734, 9.245, 7.813], [3.994, 8.725, 10.798], [6.051, 6.814, 5.951], [10.447, 2.778, 13.314], [7.751, 3.126, 6.315], [8.713, 10.333, 10.908], [9.426, 0.455, 9.634], [1.699, 9.401, 11.752], [3.653, 6.097, 14.848], [1.903, 3.441, 7.401], [0.434, 7.19, 12.105], [0.908, 4.65, 6.878], [3.352, 6.549, 12.167], [4.442, 7.234, 11.203], [0.64, 10.018, 6.895], [0.274, 8.526, 6.404], [4.538, 0.976, 7.564], [10.202, 1.872, 9.3], [1.712, 7.989, 5.766], [8.89, 0.81, 12.192], [6.589, 7.88, 14.256], [2.56, 5.623, 21.438], [0.346, 2.11, 18.841], [10.533, 2.128, 21.232], [9.073, 2.968, 19.048], [2.56, 9.123, 21.441], [7.295, 2.249, 18.935], [5.347, 4.729, 18.196], [6.688, 3.882, 16.776], [2.447, 5.603, 19.168], [2.06, 5.645, 17.141], [4.026, 9.122, 22.839], [6.69, 0.379, 21.737], [7.806, 2.13, 21.439], [5.278, 5.628, 21.255], [6.69, 7.377, 21.737], [2.031, 8.036, 14.174], [5.321, 0.376, 23.211], [6.624, 4.084, 19.594], [8.136, 3.879, 23.256], [0.525, 9.164, 18.908], [5.306, 2.207, 18.195], [1.254, 3.957, 19.604], [7.803, 9.129, 21.442], [4.221, 3.764, 16.413], [4.026, 2.122, 22.839], [9.283, 2.127, 22.82], [10.575, 7.378, 23.186], [8.135, 0.38, 23.254], [10.531, 5.626, 21.232], [4.025, 5.622, 22.837], [5.278, 9.128, 21.256], [1.665, 7.474, 19.588], [2.444, 7.47, 16.072], [2.878, 7.372, 23.255], [1.361, 0.412, 19.68], [2.878, 3.872, 23.255], [5.321, 7.374, 23.212], [1.446, 0.372, 21.72], [3.725, 4.019, 19.11], [5.452, 4.826, 15.218], [1.446, 3.872, 21.717], [3.929, 10.42, 19.082], [2.878, 0.372, 23.26], [5.808, 1.778, 16.26], [9.283, 5.626, 22.819], [2.143, 3.502, 16.652], [5.462, -0.11, 15.683], [10.576, 3.874, 23.188], [9.231, 8.37, 18.875], [10.573, 0.377, 23.187], [5.321, 3.876, 23.213], [4.274, 6.499, 18.909], [5.279, 2.129, 21.256], [7.128, 0.397, 19.651], [7.917, 9.027, 16.325], [4.464, 8.621, 19.002], [1.103, 8.534, 17.064], [2.561, 2.121, 21.441], [6.009, 8.429, 16.125], [1.445, 7.373, 21.717], [9.282, 9.127, 22.819], [8.068, 9.788, 18.167], [7.805, 5.628, 21.44], [0.235, 3.208, 17.077], [5.798, 6.293, 16.557], [8.136, 7.377, 23.254], [6.69, 3.878, 21.738], [10.531, 9.127, 21.232], [7.512, 1.245, 17.135], [6.258, 8.656, 18.27], [6.691, 5.335, 13.609], [3.7, 1.845, 19.369], [6.085, 2.726, 14.482], [2.332, 2.016, 17.892], [9.945, 0.57, 15.219], [8.969, 4.019, 15.593], [7.459, 3.727, 9.506], [5.345, -0.084, 12.938], [1.999, 2.643, 14.892], [9.276, 5.498, 18.931], [3.97, 8.37, 16.923], [4.384, 4.361, 13.299], [9.535, 7.488, 15.344], [9.875, 0.31, 18.159], [6.127, 3.427, 12.622]]}, "run_times": ["melt and quench of 2 cells with the learned potential PET-MAD, 64 runs (158 atoms): 2,250 to 5,019 s each on 4 vCPUs (AMD EPYC, Intel Xeon).", "r²SCAN relaxation, 125 runs (158 atoms): 89 to 966 s each on 16 vCPUs (AMD EPYC, Intel Xeon).", "HSE06 single point, 4 runs (158 atoms): 521 to 695 s each on 16 vCPUs (AMD EPYC, Intel Xeon)."]}